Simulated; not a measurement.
{"fragment": "SiH3SiH2", "formula": "Si2H5", "covered_by": "Me-amd*, 5 in the cell, or 3.1 a nm²", "abbreviations": {"Me-amd": "N,N'-dimethylacetamidinate, C4H9N2"}, "face": "Ru(0001)", "about": "Part of a network of reactions for the thermal atomic layer deposition of Ru on itself. The slab was cut from the crystal at rev-vdW-DF2's lattice (a = 2.711, c = 4.276 Å), and is 6.4 Å thick, with its lowest 50% of atoms held. In rev-vdW-DF2's tests of this slab with Cl, CO and an adatom, a finer k-mesh than the energies' moved an energy of adsorption by up to 0.01 eV (0.5%), a wider cell (where the site was the same) by 0.01 eV (0.6%), and more held layers by 0.07 eV (3.3%), where the percentages are of those energies' mean size.", "method": "Plane-wave PAW DFT in our DFT code. rev-vdW-DF2 made the structures and vibrations, from starts that learned potentials proposed, and r²SCAN+rVV10, optB88-vdW and RPBE are single points on those structures. optB88-vdW is close kin to rev-vdW-DF2, so their agreement shows little. RPBE has no dispersion, so it binds large fragments too weakly, to the slab and to each other. A star marks what is adsorbed. Energies are electronic, with no zero-point energy unless they say so. PET-MAD ran with D3 dispersion. The slab is Ru100, with its lowest 50 atoms held, in a cell of 1.59 nm² by 25 Å, with a dipole correction. Its k-mesh is 2×2 shifted for structures and 3×3 shifted for energies, which are extrapolated from a Gaussian smearing of 0.2 eV. Each energy had a search for lower electronic states. rev-vdW-DF2's also tested for a magnet, and the other methods have spin only where it found one. In a bond or a structure the slab's atoms are marked (s) and the layer's (l), and z is from the slab's highest atom under the layer alone. Atoms count as bonded within 1.22 times the sum of their covalent radii plus 0.1 Å, and hollows of different stacking aren't told apart. Wavenumbers are with the slab held still, so by the reduced mass the stretch of a bond to one of its atoms is too low, by up to about half where that atom is much the lighter. The layer is held still too, so the stretch of a heavy atom's bond to one of its light atoms can be several times too low. The layer's copies are spectators, and whatever the equation names is added to them. Every structure has that same count, which stay whole on the slab but are arranged anew, and its energy is taken against the layer alone, as its own search arranged it, which needn't be the lowest way. What is added can squeeze the spectators into the rest of a small cell, which can cost more than on a wide face at this coverage. Only a metal atom that is added, bare or in a complex, may bond to spectators, and not if one of its ligands is their like. Any other bond to one counts as another species, and so as another step. Whether such a layer would form, or last at a process's temperature, isn't tested here.", "the_layer_alone_in_rev-vdW-DF2": {"copies_by_their_bonds": {"N to 1 Ru (×2)": 3, "N to 1 Ru; N to 2 Ru": 2}}, "known_errors": ["Against 9 binding energies of H, O and small molecules on Ru, Rh and Ir, derived from measurements, the mean absolute error was 0.33 eV (29% of the mean size) in rev-vdW-DF2, 0.49 (43%) in r²SCAN+rVV10, 0.33 (29%) in optB88-vdW and 0.29 (25%) in RPBE. In rev-vdW-DF2, all of them were too strong. RPBE's error is mostly that of NH₃ and two alkanes, which it binds too weakly or not at all. In rev-vdW-DF2, 7 differences between them of over 0.2 eV (0.61 on average) were 25% off, and 100% had the right sign. So rev-vdW-DF2 missed our pass mark (0.2 eV and 25%, with differences under 50% off and 85% right in sign). Trends between faces are barely tested. No measured case had a halogen, a precursor or a large ligand, or was on Mo or a compound.", "That check is of clean faces. Among spectators only two values were checked, water's binding among O on Ru and CO's barrier to burning among O on Rh (with 0.44 of a layer, against the measured 0.5), and the mean absolute error was 0.18 eV (20% of the mean size) in rev-vdW-DF2, 0.33 (37%) in r²SCAN+rVV10, 0.18 (21%) in optB88-vdW and 0.27 (30%) in RPBE. These are too few for a pass.", "A lower arrangement may exist. A fragment that is no step's reactant has seldom had such a start.", "Of 161 random states and tops on covered faces, a search twice as long from another seed found one lower by over 0.1 eV for 29 (18%), by 1.12 eV at most, and only a higher one for 25. It found one for 1 of the 2 that had none.", "In 14 random cases with no spin in the narrower cells, VASP's r²SCAN+rVV10 gave the saddles' heights over their two ends within 0.008 eV of this program's on average (1.0% of their mean size), and 0.04 eV at worst."], "search": "The learned potential PET-MAD relaxed 73 starts, and then 32 changes to the lowest. Some were set aside, as it broke up (15 starts); it bonded to a spectator (5 starts); a spectator rose out of contact with the slab (2 starts). Another learned potential relaxed the lowest again. DFT relaxed 3 of the proposed structures.", "reaction": "2 SiH4(g) → SiH3SiH2* + 1.5 H2(g)", "its_energy_eV": {"covered": {"rev-vdW-DF2": -3.12, "r²SCAN+rVV10": -3.73, "optB88-vdW": -2.69, "RPBE": -1.0, "range": "2.73 eV, 104% of their mean size (1.04 eV without RPBE)", "signs": "agree"}, "clean": {"rev-vdW-DF2": -4.57, "r²SCAN+rVV10": -5.2, "optB88-vdW": -4.14, "RPBE": -3.38}}, "rise_from_the_clean_face_eV": {"rev-vdW-DF2": 1.46, "r²SCAN+rVV10": 1.47, "optB88-vdW": 1.45, "RPBE": 2.38, "range": "0.93 eV, 55% of their mean size (0.02 eV without RPBE)", "signs": "agree"}, "in_rev-vdW-DF2": {"bonded": "Si to 3 Ru (×2); H to 1 Ru (×3)", "bonded_on_the_clean_face": "Si to 3 Ru (×2); H to 1 Ru (×3)", "bonds_to_the_slab_Å": {"Si1–Ru(s)": [2.3, 2.34, 2.37], "H2–Ru(s)": [1.7], "Si4–Ru(s)": [2.33, 2.34, 2.38], "H5–Ru(s)": [1.68], "H6–Ru(s)": [1.68]}, "own_bonds_Å": {"Si1–H2": 1.76, "Si1–H3": 1.51, "Si1–Si4": 2.78, "Si4–H5": 1.86, "Si4–H6": 1.85, "Si4–H7": 1.51}, "bader_charge_e": 0.59, "bader_charges_e": {"Si1": 1.4, "H2": -0.36, "H3": -0.65, "Si4": 1.45, "H5": -0.28, "H6": -0.31, "H7": -0.65}, "work_function_eV": {"the_layer_alone": 2.63, "with_it": 2.71}, "wavenumbers_cm-1": "205 225 244 294 347 384 394 524 549 557 603 608 629 712 755 927 1731 1749 1780 2015 2041", "to_the_nearest_spectators_Å": ["Si1–N(l) 3.06", "Si1–N(l) 3.09", "Si4–N(l) 3.13"], "structure_Å": "Si1 0.00 0.00 1.63; H2 -0.27 1.74 1.59; H3 -0.13 -0.02 3.14; Si4 1.33 -2.45 1.65; H5 3.08 -3.08 1.59; H6 -0.33 -3.27 1.64; H7 1.33 -2.48 3.16; Ru(s) 1.33 -0.83 -0.04; Ru(s) -0.11 1.58 -0.09; Ru(s) -1.58 -0.88 0.10; Ru(s) 2.73 -3.21 -0.05; Ru(s) -0.15 -3.24 -0.03; N(l) 2.58 1.58 2.10; N(l) -2.94 -0.93 1.85; N(l) 1.45 -5.53 2.11"}, "notes": ["Some of the clean face's values are from a cell of another width."], "doubts": ["Some of these results are doubtful; see the notes after them."], "notes_on_the_results": {"doubts": ["In rev-vdW-DF2 1 of 2 starts of SiH3SiH2* on the clean face didn't stay as they were. The lowest of those became SiH2SiH2* + H*, 0.40 eV below the given state, which may be short-lived."]}, "run_times": ["a search for a fragment's layers with the learned potential PET-MAD (220 atoms): 5,787 s on 16 vCPUs (AMD EPYC).", "anneals by molecular dynamics, and relaxations with a learned potential, and not DFT (175 atoms): 136 s on one shared H100.", "relaxations with a learned potential, and not DFT, 2 runs (175 to 182 atoms): 2 to 3 s each on one shared H100.", "rev-vdW-DF2 relaxation of a slab in our DFT code, 7 runs (175 to 182 atoms): 212 to 589 s each on 16 vCPUs (AMD EPYC).", "rev-vdW-DF2 single point on a slab in our DFT code, with a search for lower electronic states, 3 runs (175 to 182 atoms): 58 to 1,703 s each on 16 vCPUs (AMD EPYC, Intel Xeon).", "a search for a fragment's poses with the learned potential PET-MAD (107 atoms): 251 s on 16 vCPUs (AMD EPYC).", "a search for a fragment's poses among spectators with the learned potential PET-MAD (182 atoms): 1,517 s on 16 vCPUs (Intel Xeon).", "r²SCAN+rVV10 single point on a slab in our DFT code, with a search for lower electronic states, 2 runs (175 to 182 atoms): 311 to 477 s each on 16 vCPUs (AMD EPYC).", "optB88-vdW single point on a slab in our DFT code, with a search for lower electronic states, 2 runs (175 to 182 atoms): 117 to 151 s each on 16 vCPUs (AMD EPYC).", "RPBE single point on a slab in our DFT code, with a search for lower electronic states, 2 runs (175 to 182 atoms): 86 to 344 s each on 16 vCPUs (AMD EPYC, Intel Xeon).", "rev-vdW-DF2 force constants of an adsorbate by finite differences in our DFT code, 2 runs (182 atoms): 668 to 686 s each on 16 vCPUs (AMD EPYC)."]}